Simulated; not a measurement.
{"formula": "Mg14NiMnO16", "space_group": "Pmmm", "property": "refractive index and optical absorption", "method": {"name": "r²SCAN+U by independent particles, moved to HSE06's gap, without excitons, local fields, phonons or spin–orbit coupling", "program": "dft", "known_error": "We have no test on magnets, and in our tests on 54 other crystals with direct gaps over 1.2 eV, it missed the refractive index measured below the gap by 3% on average."}, "notes": ["In a magnet one shift for all transitions is crude, and those within an ion's own shell, which colour many such crystals, are missing.", "The onsets share the error of HSE06's gap. In our tests on 44 magnetic insulators of 3d metals, HSE06 missed the measured gap, mostly an edge of absorption, by 0.7 eV on average, and was usually too wide.", "The remaining notes are on the crystal's structure and ground state.", "In our tests on oxides, the gap in r²SCAN with a U missed measured ones by 0.5 eV on average, and was about as often too wide as too narrow.", "r²SCAN+U can choose the wrong magnetic order, or give one to a crystal that really has none."], "caution": "Some of these results are doubtful; see the notes after them.", "structure": {"cell": {"a": 4.22, "b": 8.442, "c": 8.441}, "sites": [["Mg", "1a", 0, 0, 0], ["Mg", "1e", 0, 0.5, 0], ["Mg", "2o", 0.5, 0.2495, 0], ["Mg", "2p", 0.5, 0.2467, 0.5], ["Mg", "2s", 0.5, 0, 0.2511], ["Mg", "2t", 0.5, 0.5, 0.2481], ["Mg", "4u", 0, 0.2483, 0.2497], ["Ni", "1c", 0, 0, 0.5], ["Mn", "1g", 0, 0.5, 0.5], ["O", "1b", 0.5, 0, 0], ["O", "1d", 0.5, 0, 0.5], ["O", "1f", 0.5, 0.5, 0], ["O", "1h", 0.5, 0.5, 0.5], ["O", "2m", 0, 0.2488, 0], ["O", "2n", 0, 0.2444, 0.5], ["O", "2q", 0, 0, 0.248], ["O", "2r", 0, 0.5, 0.2431], ["O", "4v", 0.5, 0.25, 0.2508]], "relaxed_in": "r²SCAN+U (U = 2.4 eV on Ni and 1.7 eV on Mn)", "starting_structure": "a calculated one from the Materials Project"}, "values": {"refractive_index_at_long_wavelengths": 1.74, "electronic_permittivity": 3.04, "refractive_index_at_589_nm": 1.76, "refractive_index_at_589_nm_by_polarisation": {"along a": 1.76, "along b": 1.79, "along c": 1.74}, "birefringence_at_long_wavelengths": 0.038, "birefringence_at_589_nm": 0.05, "abbe_number": 45, "onset_of_direct_absorption_at_1_per_μm_eV": 4.07, "onset_above_band_gap_eV": 0.06, "onset_of_direct_absorption_at_10_per_μm_eV": 4.29, "direct_absorption_at_589_nm_per_μm": 0, "efficiency_of_an_ideal_solar_cell_0.5_μm_thick_by_direct_absorption_percent": 0.0}, "ground_state": {"method": "r²SCAN+U", "program": "dft", "energy_above_hull_meV_per_atom": 7, "magnetic_order": "antiferromagnetic"}, "notes_on_the_results": {"notes": ["Every transition is moved up by 1.19 eV, which makes the least direct gap 4.02 eV, as in HSE06. That is also its band gap, to within 0.02 eV. The calculated cell, of 64 atoms, is nearly 32 copies of a smaller one, whose bands it folds together, so the least direct gap here may be an indirect gap of that smaller cell.", "The transition across r²SCAN+U's least direct gap is forbidden or nearly so: its Kane energy 2|p|²/m is under 0.01 eV. No transition at that point up to 3.0 eV higher has a mean Kane energy of 1 eV.", "Some polarisation reaches 1 per μm at 4.05 eV, but from 4.76 to 5.52 eV none does, and only at 5.70 eV do they all. By axis, it is first reached at 5.53 eV along a, 4.05 eV along b and 5.70 eV along c. In between, the strongest absorption falls back to 0.01 per μm, at 4.80 eV.", "Up to 11 eV, the mean ε₂, smoothed by 0.1 eV, has peaks of 0.95 at 4.4 eV, 0.65 at 5.8 eV and 1.3 at 7.3 eV.", "A weaker band lies below the main absorption, and the onset at 1 per μm may be either's.", "The remaining notes are on the crystal's structure and ground state.", "The lowest calculated mixture of competing phases rests on the fitted energy of Ni, with which that metal's compounds are usually off by 0.1 eV for each of its atoms, and seldom by over 0.3. Alloys and other metal-rich compounds of Ni are left out in r²SCAN+U, and one of them might lower the mixture."]}, "run_times": {"this_property": ["HSE06 single point with band energies (64 atoms, 8 k-points, bands at 4 k-points, spin-polarised): 59 s on 32 vCPUs (AMD EPYC).", "r²SCAN+U single point with independent-particle optics (64 atoms, 96 k-points, 48-point k-mesh for the optics, 438 bands, k·p interpolation between the k-points, spin-polarised): 4.0 min on 16 vCPUs (AMD EPYC).", "r²SCAN+U single point with independent-particle optics (64 atoms, 96 k-points, 1 k-point for the optics, 108 empty bands, spin-polarised): 1.8 min on 16 vCPUs (AMD EPYC).", "Together these used 2.1 vCPU-hours."]}}